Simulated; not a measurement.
{"material": "Ga(010) on SrHfO₃(001) (orthorhombic perovskite structure)", "family": "metal films on oxides and halides", "design": {"metal": "Ga(010)", "substrate": "SrHfO3(001)"}, "interface": "Ga(010) on SrHfO₃(001) (orthorhombic perovskite structure)", "metal_structure": "α-gallium", "model": "A clean film on a clean face, at 0 K. It is strained to a common cell with at least six of its atoms to a layer, and never to a smaller one or a multiple of that, even where the two lattices match, so it usually meets the face at many different sites. The work of adhesion is the work to part them, or twice the metal's surface energy if that is less. The contact angle follows from it by the Young–Dupré equation.", "method": "r²SCAN+rVV10 with PAW at 450 eV, in the DFT code. The learned potential PET-MAD searched for the face's reconstruction and the film's placing, and DFT relaxed the lowest that it found, with the ceramic's lower half held and the film's outer layers rigid. There is no dipole correction. Each material's crystal and surface energy, and an insulator's band edges, were calculated once beforehand, and aren't among this design's timed runs.", "check_against_measurements": {"summary": "The work of adhesion was compared with published wetting, mostly read at second hand (Harding 1970, Ogino 1973, Li 1992, Gladkikh 2015, and others). Nearly all is of liquid drops, whose works were divided by 0.78, the median ratio of the liquids' measured tensions to the calculated surface energies. On 46 pairs, changes were 0.73 J/m² off, against 0.84 for predicting none, but changes of substrate alone were no better than predicting none, and Fe, Co and Ni on silica came out about 1 J/m² too low. So the least change is supported only for a change of metal. A single contact angle, fitted to all pairs, does better, at 0.60. Pairs that reacted in the laboratory were left out, though some are allowed here, such as Ti on MgO. The angle was not scored, and the height and the barrier are unchecked. Three pairs that were found later, on Y₂O₃ and BaTiO₃, were missed by 0.4 to 0.6 J/m², and leave those figures nearly as they are. Only 16 of the listed crystals were compared, so the rest are unchecked, as are films of Sb, Bi and compounds.", "properties": {"work of adhesion": {"bar": "missed, with an error in a change of 0.73 J/m² where at most 0.45 was allowed, and 73% of signs right where 80% were needed", "least_change_taken_as_resolved": "0.8 J/m²"}}, "failed": {"a work of adhesion's change between two substrates": "an error in a change of 0.68 J/m², against a bar of 0.45 and 0.60 for predicting no change"}}, "warnings": ["To fit the cell, the film is strained by over 7% in one direction, far more than a thick film would hold. The work to part is that strained film's, while the metal's surface energy, which sets the contact angle and caps the work of adhesion, is the unstrained one."], "caution": "Some of these results are doubtful; see the notes after them.", "work_of_adhesion_J_per_m2": 1.25, "work_to_part_J_per_m2": 1.25, "work_to_part_before_sides_relax_J_per_m2": 1.87, "work_to_part_by_PET_MAD_J_per_m2": 1.08, "given_back_as_sides_relax_J_per_m2": {"film": 0.24, "ceramic": 0.38}, "contact_angle_degrees": 93, "metal_surface_energy_J_per_m2": 1.32, "ceramic_surface_energy_mean_of_both_faces_J_per_m2": 1.63, "first_layer_above_highest_ceramic_atom_angstrom": 1.84, "first_layer_to_nearest_ceramic_atom": {"Ga–O": {"least_angstrom": 1.88, "mean_angstrom": 2.77, "film_atoms": 14, "film_atoms_near_the_least": 6, "near_means_within_angstrom": 0.35}, "Ga–Sr": {"least_angstrom": 3.26, "mean_angstrom": 3.66, "film_atoms": 14, "film_atoms_near_the_least": 7, "near_means_within_angstrom": 0.35}, "Ga–Hf": {"least_angstrom": 2.96, "mean_angstrom": 3.41, "film_atoms": 14, "film_atoms_near_the_least": 9, "near_means_within_angstrom": 0.35}}, "in_the_top_angstrom_of_a_cell_of_the_bare_face": "4 O, 2 Sr and 2 Hf", "area_angstrom2": 141.2, "film_principal_strains": [0.0726, -0.0615], "angle_as_laid_between_film_shortest_in_plane_bond_and_face_shortest_repeat_degrees": 22.2, "k_mesh": [3, 2, 1], "electron_barrier_with_HSE06_edges_eV": 1.96, "ceramic_HSE06_gap_on_its_mesh_eV": 5.88, "barrier_range_over_the_middle_atoms_eV": 0.51, "barrier_definition": "The bulk's HSE06 conduction edge, lined up on the electrostatic potential at the slab's middle atoms, less the slab's r²SCAN+rVV10 Fermi level. The range is the span of those atoms' line-ups. That span is between single sites of a thin, relaxed slab, and isn't the mean's error. In 173 test designs the innermost atoms alone moved the mean by at most about 0.25 eV.", "bulk_HSE06_and_r2SCAN_edges_seconds_on_16_CPUs": 79, "crystals": ["SrHfO₃ is indexed in Pnma, with a = 5.781 Å, b = 8.139 Å, c = 5.754 Å, as DFT relaxed it. It started from the Materials Project's entry mp-3378, which PET-MAD relaxed first.", "Ga is indexed in Cmce, with a = 4.461 Å, b = 7.564 Å, c = 4.491 Å, as DFT relaxed it."], "structure_relaxed_by_PET_MAD": {"cell_angstrom": [[5.781, 8.139, 0.0], [-11.562, 8.139, 0.0], [0.0, 0.0, 32.537]], "elements": ["O", "O", "O", "O", "O", "O", "O", "O", "O", "Sr", "Sr", "Sr", "Hf", "Hf", "Hf", "Hf", "Hf", "Hf", "Sr", "Sr", "Sr", "O", "O", "O", "O", "O", "O", "O", "O", "O", "O", "O", "O", "O", "O", "O", "O", "O", "O", "Sr", "Sr", "Sr", "Hf", "Hf", "Hf", "Hf", "Hf", "Hf", "Sr", "Sr", "Sr", "O", "O", "O", "O", "O", "O", "O", "O", "O", "O", "O", "O", "O", "O", "O", "O", "O", "O", "Sr", "Sr", "Sr", "Hf", "Hf", "Hf", "Hf", "Hf", "Hf", "Sr", "Sr", "Sr", "O", "O", "O", "O", "O", "O", "O", "O", "O", "O", "O", "O", "O", "O", "O", "O", "O", "O", "Sr", "Sr", "Sr", "Hf", "Hf", "Hf", "Hf", "Hf", "Hf", "Sr", "Sr", "Sr", "O", "O", "O", "O", "O", "O", "O", "O", "O", "Ga", "Ga", "Ga", "Ga", "Ga", "Ga", "Ga", "Ga", "Ga", "Ga", "Ga", "Ga", "Ga", "Ga", "Ga", "Ga", "Ga", "Ga", "Ga", "Ga", "Ga", "Ga", "Ga", "Ga", "Ga", "Ga", "Ga", "Ga", "Ga", "Ga", "Ga", "Ga", "Ga", "Ga", "Ga", "Ga", "Ga", "Ga", "Ga", "Ga", "Ga", "Ga", "Ga", "Ga", "Ga", "Ga", "Ga", "Ga", "Ga", "Ga", "Ga", "Ga", "Ga", "Ga", "Ga", "Ga", "Ga", "Ga", "Ga", "Ga", "Ga", "Ga", "Ga", "Ga", "Ga", "Ga", "Ga", "Ga", "Ga", "Ga", "Ga", "Ga", "Ga", "Ga", "Ga", "Ga", "Ga", "Ga", "Ga", "Ga", "Ga", "Ga", "Ga", "Ga"], "positions_angstrom": [[-7.68, 8.093, 5.5], [3.882, 8.093, 5.5], [-1.899, 8.093, 5.5], [-1.899, 12.255, 5.5], [-7.68, 12.255, 5.5], [-1.899, 4.115, 5.5], [0.201, 10.174, 6.038], [-5.58, 10.174, 6.038], [0.201, 2.034, 6.038], [-3.05, 14.244, 6.349], [2.731, 6.104, 6.349], [-3.05, 6.104, 6.349], [-6.023, 8.187, 6.476], [5.54, 8.187, 6.476], [-0.242, 8.187, 6.476], [-6.023, 12.161, 6.476], [-0.242, 4.021, 6.476], [-0.242, 12.161, 6.476], [-3.032, 10.174, 6.189], [-8.813, 10.174, 6.189], [2.749, 10.174, 6.189], [-5.636, 14.243, 6.472], [0.145, 6.104, 6.472], [-5.636, 6.104, 6.472], [-4.126, 12.039, 7.608], [1.655, 3.899, 7.608], [-4.126, 3.899, 7.608], [-4.126, 8.309, 7.608], [-9.907, 8.309, 7.608], [1.655, 8.309, 7.608], [-1.138, 8.389, 8.194], [-6.919, 8.389, 8.194], [4.643, 8.389, 8.194], [-1.138, 11.958, 8.194], [-6.919, 11.958, 8.194], [-1.138, 3.819, 8.194], [-8.516, 6.104, 8.876], [3.046, 6.104, 8.876], [-2.735, 6.104, 8.876], [-5.62, 10.174, 9.342], [0.161, 2.034, 9.342], [0.161, 10.174, 9.342], [-2.946, 8.123, 9.261], [-8.727, 8.123, 9.261], [2.835, 8.123, 9.261], [-2.946, 12.225, 9.261], [2.835, 4.086, 9.261], [-2.946, 4.086, 9.261], [-5.932, 6.104, 9.324], [-5.932, 14.243, 9.324], [-0.151, 6.104, 9.324], [-2.992, 10.174, 9.632], [-8.772, 10.174, 9.632], [2.79, 10.174, 9.632], [-4.524, 12.51, 10.546], [1.257, 4.371, 10.546], [-4.524, 4.371, 10.546], [-10.305, 7.838, 10.546], [1.257, 7.838, 10.546], [-4.524, 7.838, 10.546], [-7.426, 7.922, 10.999], [4.123, 7.959, 10.983], [-1.647, 7.886, 10.982], [-1.641, 12.452, 10.976], [-7.44, 12.397, 10.981], [-1.649, 4.285, 10.998], [-0.044, 10.172, 11.868], [-5.714, 10.165, 11.89], [0.036, 2.04, 11.878], [-3.038, 14.254, 12.108], [2.756, 6.108, 12.093], [-3.046, 6.088, 12.128], [-5.802, 8.124, 12.233], [5.77, 8.134, 12.203], [-0.025, 8.127, 12.195], [-5.809, 12.209, 12.204], [-0.002, 4.083, 12.218], [-0.027, 12.216, 12.202], [-2.845, 10.194, 12.154], [-8.595, 10.158, 12.162], [-2.746, 2.045, 12.112], [-5.816, 14.247, 12.485], [0.091, 6.114, 12.577], [-5.716, 6.089, 12.593], [-3.992, 12.227, 13.264], [1.805, 3.959, 13.265], [-4.013, 3.843, 13.38], [-3.977, 8.176, 13.274], [-9.779, 8.177, 13.333], [1.752, 8.414, 13.355], [-1.11, 8.348, 13.964], [-6.848, 8.384, 14.014], [4.695, 8.367, 13.959], [-1.123, 11.951, 13.936], [-6.867, 11.961, 13.981], [-1.07, 3.847, 13.993], [-8.344, 6.11, 14.862], [3.032, 6.114, 14.611], [-2.7, 6.094, 14.751], [-5.737, 10.214, 15.474], [0.025, 1.998, 15.453], [0.192, 10.153, 15.107], [-2.926, 8.172, 14.933], [-8.68, 8.155, 15.012], [2.898, 8.141, 14.967], [-2.922, 12.205, 14.941], [2.854, 4.066, 14.94], [-2.875, 4.043, 15.017], [-5.818, 6.083, 15.155], [-5.87, 14.244, 15.01], [-0.084, 6.081, 15.114], [-3.18, 10.184, 14.939], [-8.811, 10.182, 15.059], [-2.731, 2.018, 15.347], [-4.606, 12.44, 16.102], [1.208, 4.179, 16.168], [-4.596, 4.093, 16.152], [-10.368, 7.916, 16.182], [1.194, 7.95, 16.122], [-4.48, 7.94, 16.247], [-6.092, 19.305, 19.316], [-7.383, 12.793, 17.704], [-13.395, 25.014, 17.816], [-10.282, 20.151, 18.017], [-10.109, 16.035, 17.975], [-13.252, 19.804, 17.577], [-9.784, 24.471, 18.061], [-7.612, 20.992, 17.861], [-7.453, 15.497, 17.649], [-4.083, 20.3, 18.003], [-12.238, 21.277, 19.346], [-13.03, 17.196, 17.758], [-16.076, 23.973, 18.053], [-15.602, 20.809, 17.896], [-6.483, 16.766, 19.591], [-6.827, 10.804, 19.328], [-14.114, 22.934, 19.311], [-10.944, 17.752, 19.493], [-5.664, 21.811, 19.634], [-15.644, 18.59, 19.256], [-9.78, 22.203, 19.462], [-8.57, 18.772, 19.396], [-8.927, 14.204, 19.375], [-3.796, 18.001, 19.306], [-13.153, 18.834, 20.005], [-7.542, 23.405, 19.376], [-17.354, 21.807, 19.463], [-11.782, 24.142, 19.612], [-8.178, 19.376, 21.83], [-9.004, 14.725, 21.83], [-4.049, 18.213, 21.83], [-12.308, 20.538, 21.83], [-13.133, 15.887, 21.83], [-16.437, 21.701, 21.83], [-11.482, 25.189, 21.83], [-5.841, 20.329, 21.83], [-6.667, 15.678, 21.83], [-13.274, 27.305, 21.83], [-9.97, 21.492, 21.83], [-10.796, 16.841, 21.83], [-14.1, 22.654, 21.83], [-14.926, 18.003, 21.83], [-8.591, 17.05, 23.255], [-3.636, 20.538, 23.255], [-4.462, 15.887, 23.255], [-12.72, 18.213, 23.255], [-7.765, 21.701, 23.255], [-16.85, 19.376, 23.255], [-11.895, 22.864, 23.255], [-6.254, 18.003, 23.255], [-7.08, 13.352, 23.255], [-13.687, 24.98, 23.255], [-10.383, 19.166, 23.255], [-11.209, 14.515, 23.255], [-14.513, 20.329, 23.255], [-9.557, 23.817, 23.255], [-6.114, 18.794, 25.612], [-6.939, 14.143, 25.612], [-13.546, 25.771, 25.612], [-10.243, 19.957, 25.612], [-11.069, 15.306, 25.612], [-14.372, 21.12, 25.612], [-9.417, 24.608, 25.612], [-7.906, 20.91, 25.612], [-8.732, 16.259, 25.612], [-3.776, 19.748, 25.612], [-12.035, 22.073, 25.612], [-12.861, 17.422, 25.612], [-16.164, 23.236, 25.612], [-16.99, 18.585, 25.612], [-6.526, 16.469, 27.037], [-7.352, 11.818, 27.037], [-13.959, 23.445, 27.037], [-10.656, 17.632, 27.037], [-5.701, 21.12, 27.037], [-14.785, 18.794, 27.037], [-9.83, 22.282, 27.037], [-8.319, 18.585, 27.037], [-9.144, 13.934, 27.037], [-4.189, 17.422, 27.037], [-12.448, 19.748, 27.037], [-7.493, 23.236, 27.037], [-16.577, 20.91, 27.037], [-11.622, 24.398, 27.037]]}, "structure_relaxed_by_DFT": {"cell_angstrom": [[5.781, 8.139, 0.0], [-11.562, 8.139, 0.0], [0.0, 0.0, 32.537]], "elements": ["O", "O", "O", "O", "O", "O", "O", "O", "O", "Sr", "Sr", "Sr", "Hf", "Hf", "Hf", "Hf", "Hf", "Hf", "Sr", "Sr", "Sr", "O", "O", "O", "O", "O", "O", "O", "O", "O", "O", "O", "O", "O", "O", "O", "O", "O", "O", "Sr", "Sr", "Sr", "Hf", "Hf", "Hf", "Hf", "Hf", "Hf", "Sr", "Sr", "Sr", "O", "O", "O", "O", "O", "O", "O", "O", "O", "O", "O", "O", "O", "O", "O", "O", "O", "O", "Sr", "Sr", "Sr", "Hf", "Hf", "Hf", "Hf", "Hf", "Hf", "Sr", "Sr", "Sr", "O", "O", "O", "O", "O", "O", "O", "O", "O", "O", "O", "O", "O", "O", "O", "O", "O", "O", "Sr", "Sr", "Sr", "Hf", "Hf", "Hf", "Hf", "Hf", "Hf", "Sr", "Sr", "Sr", "O", "O", "O", "O", "O", "O", "O", "O", "O", "Ga", "Ga", "Ga", "Ga", "Ga", "Ga", "Ga", "Ga", "Ga", "Ga", "Ga", "Ga", "Ga", "Ga", "Ga", "Ga", "Ga", "Ga", "Ga", "Ga", "Ga", "Ga", "Ga", "Ga", "Ga", "Ga", "Ga", "Ga", "Ga", "Ga", "Ga", "Ga", "Ga", "Ga", "Ga", "Ga", "Ga", "Ga", "Ga", "Ga", "Ga", "Ga", "Ga", "Ga", "Ga", "Ga", "Ga", "Ga", "Ga", "Ga", "Ga", "Ga", "Ga", "Ga", "Ga", "Ga", "Ga", "Ga", "Ga", "Ga", "Ga", "Ga", "Ga", "Ga", "Ga", "Ga", "Ga", "Ga", "Ga", "Ga", "Ga", "Ga", "Ga", "Ga", "Ga", "Ga", "Ga", "Ga", "Ga", "Ga", "Ga", "Ga", "Ga", "Ga"], "positions_angstrom": [[-7.68, 8.093, 5.5], [3.882, 8.093, 5.5], [-1.899, 8.093, 5.5], [-1.899, 12.255, 5.5], [-7.68, 12.255, 5.5], [-1.899, 4.115, 5.5], [0.201, 10.174, 6.038], [-5.58, 10.174, 6.038], [0.201, 2.034, 6.038], [-3.05, 14.244, 6.349], [2.731, 6.104, 6.349], [-3.05, 6.104, 6.349], [-6.023, 8.187, 6.476], [5.54, 8.187, 6.476], [-0.242, 8.187, 6.476], [-6.023, 12.161, 6.476], [-0.242, 4.021, 6.476], [-0.242, 12.161, 6.476], [-3.032, 10.174, 6.189], [-8.813, 10.174, 6.189], [2.749, 10.174, 6.189], [-5.636, 14.243, 6.472], [0.145, 6.104, 6.472], [-5.636, 6.104, 6.472], [-4.126, 12.039, 7.608], [1.655, 3.899, 7.608], [-4.126, 3.899, 7.608], [-4.126, 8.309, 7.608], [-9.907, 8.309, 7.608], [1.655, 8.309, 7.608], [-1.138, 8.389, 8.194], [-6.919, 8.389, 8.194], [4.643, 8.389, 8.194], [-1.138, 11.958, 8.194], [-6.919, 11.958, 8.194], [-1.138, 3.819, 8.194], [-8.516, 6.104, 8.876], [3.046, 6.104, 8.876], [-2.735, 6.104, 8.876], [-5.62, 10.174, 9.342], [0.161, 2.034, 9.342], [0.161, 10.174, 9.342], [-2.946, 8.123, 9.261], [-8.727, 8.123, 9.261], [2.835, 8.123, 9.261], [-2.946, 12.225, 9.261], [2.835, 4.086, 9.261], [-2.946, 4.086, 9.261], [-5.932, 6.104, 9.324], [-5.932, 14.243, 9.324], [-0.151, 6.104, 9.324], [-2.992, 10.174, 9.632], [-8.772, 10.174, 9.632], [2.79, 10.174, 9.632], [-4.524, 12.51, 10.546], [1.257, 4.371, 10.546], [-4.524, 4.371, 10.546], [-10.305, 7.838, 10.546], [1.257, 7.838, 10.546], [-4.524, 7.838, 10.546], [-7.424, 7.916, 10.974], [4.122, 7.953, 10.961], [-1.648, 7.877, 10.959], [-1.643, 12.458, 10.956], [-7.441, 12.407, 10.959], [-1.648, 4.296, 10.976], [-0.054, 10.171, 11.841], [-5.728, 10.166, 11.864], [0.017, 2.042, 11.846], [-3.038, 14.257, 12.107], [2.743, 6.111, 12.082], [-3.056, 6.087, 12.124], [-5.802, 8.123, 12.231], [5.764, 8.14, 12.2], [-0.035, 8.129, 12.194], [-5.814, 12.21, 12.199], [-0.009, 4.082, 12.216], [-0.035, 12.212, 12.203], [-2.84, 10.193, 12.168], [-8.574, 10.154, 12.171], [-2.737, 2.044, 12.127], [-5.83, 14.25, 12.468], [0.075, 6.112, 12.57], [-5.736, 6.087, 12.583], [-4.006, 12.232, 13.246], [1.797, 3.956, 13.249], [-4.026, 3.847, 13.354], [-3.983, 8.179, 13.249], [-9.784, 8.191, 13.305], [1.739, 8.406, 13.336], [-1.13, 8.366, 13.937], [-6.867, 8.392, 13.983], [4.685, 8.389, 13.937], [-1.139, 11.932, 13.922], [-6.872, 11.948, 13.956], [-1.088, 3.833, 13.97], [-8.375, 6.112, 14.817], [3.05, 6.11, 14.584], [-2.709, 6.097, 14.737], [-5.768, 10.2, 15.49], [-0.028, 2.013, 15.499], [0.189, 10.137, 15.125], [-2.95, 8.175, 14.925], [-8.705, 8.159, 14.99], [2.881, 8.134, 14.95], [-2.951, 12.204, 14.927], [2.843, 4.067, 14.92], [-2.903, 4.049, 14.999], [-5.861, 6.078, 15.166], [-5.886, 14.239, 14.987], [-0.117, 6.077, 15.12], [-3.215, 10.185, 14.911], [-8.791, 10.185, 15.052], [-2.77, 2.017, 15.306], [-4.614, 12.437, 16.102], [1.214, 4.189, 16.157], [-4.615, 4.1, 16.134], [-10.397, 7.94, 16.138], [1.196, 7.921, 16.115], [-4.534, 7.936, 16.197], [-6.074, 19.325, 19.326], [-7.318, 12.724, 17.677], [-13.422, 24.917, 17.82], [-10.249, 20.083, 17.998], [-10.072, 15.958, 17.971], [-13.31, 19.816, 17.583], [-9.839, 24.407, 18.021], [-7.605, 20.897, 17.819], [-7.453, 15.457, 17.578], [-4.052, 20.279, 17.984], [-12.164, 21.267, 19.328], [-13.122, 17.193, 17.675], [-16.059, 24.063, 18.012], [-15.717, 20.793, 17.935], [-6.51, 16.784, 19.533], [-6.771, 10.762, 19.308], [-14.199, 22.76, 19.228], [-10.947, 17.731, 19.387], [-5.637, 21.83, 19.569], [-15.604, 18.526, 19.201], [-9.71, 22.162, 19.402], [-8.531, 18.667, 19.353], [-8.872, 14.146, 19.362], [-3.774, 18.03, 19.281], [-13.118, 18.798, 19.999], [-7.499, 23.417, 19.319], [-17.402, 22.1, 19.42], [-11.841, 24.025, 19.607], [-8.177, 19.384, 21.796], [-9.003, 14.733, 21.796], [-4.048, 18.222, 21.796], [-12.306, 20.547, 21.796], [-13.132, 15.896, 21.796], [-16.436, 21.71, 21.796], [-11.48, 25.198, 21.796], [-5.84, 20.338, 21.796], [-6.666, 15.686, 21.796], [-13.273, 27.314, 21.796], [-9.969, 21.5, 21.796], [-10.795, 16.849, 21.796], [-14.099, 22.663, 21.796], [-14.924, 18.012, 21.796], [-8.59, 17.059, 23.221], [-3.635, 20.547, 23.221], [-4.461, 15.896, 23.221], [-12.719, 18.222, 23.221], [-7.764, 21.71, 23.221], [-16.849, 19.384, 23.221], [-11.894, 22.872, 23.221], [-6.253, 18.012, 23.221], [-7.079, 13.361, 23.221], [-13.686, 24.988, 23.221], [-10.382, 19.175, 23.221], [-11.208, 14.524, 23.221], [-14.512, 20.338, 23.221], [-9.556, 23.826, 23.221], [-6.112, 18.803, 25.578], [-6.938, 14.152, 25.578], [-13.545, 25.779, 25.578], [-10.242, 19.966, 25.578], [-11.068, 15.315, 25.578], [-14.371, 21.128, 25.578], [-9.416, 24.617, 25.578], [-7.905, 20.919, 25.578], [-8.73, 16.268, 25.578], [-3.775, 19.756, 25.578], [-12.034, 22.082, 25.578], [-12.86, 17.431, 25.578], [-16.163, 23.244, 25.578], [-16.989, 18.593, 25.578], [-6.525, 16.477, 27.003], [-7.351, 11.826, 27.003], [-13.958, 23.454, 27.003], [-10.655, 17.64, 27.003], [-5.7, 21.128, 27.003], [-14.784, 18.803, 27.003], [-9.829, 22.291, 27.003], [-8.318, 18.593, 27.003], [-9.143, 13.942, 27.003], [-4.188, 17.431, 27.003], [-12.447, 19.756, 27.003], [-7.492, 23.244, 27.003], [-16.576, 20.919, 27.003], [-11.621, 24.407, 27.003]]}, "notes_on_the_results": {"warnings": ["The first layer's atoms have moved sideways against one another by 1.1 Å in rms, so that layer has turned or rearranged under the rest of the film, and the results are for that structure. In PET-MAD this placing takes 1.08 J/m² to part, against a median of 0.99 for all 16.", "The ceramic's top, from which the height is taken, is at its highest O, and 0.22 Å above the bare face's. Of the atoms in its outer 1 Å, 6 of 12 O have risen by 0.13 to 0.22 Å, 2 of 6 Sr have risen by 0.19 to 0.20 Å, 6 of 12 O have sunk by 0.13 to 0.52 Å and 2 of 6 Sr have sunk by 0.13 to 0.17 Å. The rest have kept their heights within 0.1 Å.", "In every placing that PET-MAD tried, some atom left its layer, so this interface is not abrupt.", "Ga(010) is a costly face of α-Ga (1.32 J/m², against 0.75 for (100) by the same method), so it overstates how strongly gallium can hold."]}, "run_times": ["search of a film's placings with PET-MAD (204 atoms): 522 s on 16 vCPUs (AMD EPYC).", "r²SCAN+rVV10 relaxation of a slab, 5 runs (84 to 204 atoms): 191 to 1,787 s each on 16 vCPUs (AMD EPYC).", "r²SCAN+rVV10 levels of a slab (204 atoms): 205 s on 16 vCPUs (AMD EPYC)."]}